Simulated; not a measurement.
{"formula": "Sc3Zn2Al2", "space_group": "C2/m", "property": "orbital make-up of the electronic states", "method": {"name": "r²SCAN, with Löwdin's projections of the states", "program": "our DFT code", "known_error": "In our tests on 61 crystals, our DFT code and VASP agreed within 0.05 eV on a centre and 1 point on a share nine times in ten, but another choice of orbitals often changes a share by 10 to 60% of itself, and typically moves a centre by 0.1 eV, or by 0.3 for an early metal's d and 0.7 for a metal's p."}, "notes": ["Our DFT code projects the states on free atoms' orbitals, made orthogonal by Löwdin's method, and our own script averages over energy, so counts and shares are approximate.", "A shell's centre is the mean energy of the middle 80% of its filled states, over all its element's atoms, and its marks are the means around their 10% and 90% points. Its count includes its share of the bonds, so a formally empty shell has one too.", "In our tests against measurement (in arXiv:1505.05245 and arXiv:2007.11150), r²SCAN put the d states of Zn and Cd 1.6 to 3.2 eV too high.", "Energies are from the Fermi level, and states are counted down to −17 eV. A shell may have gaps between its marks, so its centre is a mean and needn't be a level. Weight in a distant band can pull a mark far out, and the centre too.", "Densities of states are of both spins, and are converged to about 5%, except beside narrow peaks and in dips. Those at the Fermi level are averaged over about 0.1 eV, so beside a steep edge they take in its tail.", "The rest of the states lies in shells that aren't named, such as most elements' outer s, or in no orbital, as between the atoms. Most metals' empty p shells aren't projected on, so their neighbours' counts and shares take in part of that weight.", "The d shell of Sc is wide enough to take in part of the neighbours' states, so its weight in the filled states and at the Fermi level can be too high."], "structure": {"cell": {"a": 9.608, "b": 4.508, "c": 5.92, "beta": 94.91}, "sites": [["Sc", "2a", 0, 0, 0], ["Sc", "4i", 0.3787, 0, 0.2945], ["Zn", "4i", 0.1157, 0, 0.4378], ["Al", "4i", 0.3147, 0, 0.7972]], "relaxed_in": "r²SCAN", "starting_structure": "a calculated one from the Alexandria database"}, "values": {"filled_shells": {"Sc 3d": {"electrons_per_atom": 2.1, "centre_eV": -1.75, "lower_mark_eV": -5.0, "upper_mark_eV": -0.3}, "Zn 3d": {"electrons_per_atom": 9.9, "centre_eV": -7.75, "lower_mark_eV": -8.1, "upper_mark_eV": -7.4}, "Al 3p": {"electrons_per_atom": 2.8, "centre_eV": -2.57, "lower_mark_eV": -6.0, "upper_mark_eV": -0.9}}, "states_at_the_fermi_level_per_eV_per_atom": 0.39, "mean_states_per_eV_per_atom_in_ranges_from_the_fermi_level": {"−1.5 to 0 eV": 0.53, "−0.3 to 0 eV": 0.42, "0 to 0.3 eV": 0.5, "0 to 1.5 eV": 0.74}, "shares_at_the_fermi_level_percent": {"Sc 3d": 75, "Al 3p": 8, "Zn 3d": 1, "the rest": 17}, "states_at_the_fermi_level_per_eV_per_atom_of_its_element": {"Sc 3d": 0.69, "Zn 3d": 0.01, "Al 3p": 0.11}}, "ground_state": {"method": "r²SCAN", "program": "our DFT code", "energy_above_hull_meV_per_atom": 68, "magnetic_order": "none"}, "notes_on_the_results": {"notes": ["Within 1.5 eV of the Fermi level the density of states, per eV and atom and averaged over about 0.1 eV, is highest (1.06) at the upper end of that range. Within 1.5 eV of the Fermi level it is lowest (0.39) at −0.05 eV."]}, "run_times": {"this_property": ["Our DFT code, r²SCAN single point with density of states (7 atoms, 486 k-points, 2,816-point k-mesh for the density of states): 19 s on 16 vCPUs (AMD EPYC)."]}}